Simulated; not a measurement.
{"formula": "HfTi2O6", "space_group": "C2/m", "property": "Seebeck coefficient against doping and temperature", "of": {"carriers": "electrons"}, "method": {"name": "Boltzmann equation at a constant relaxation time, on HSE06's bands with spin–orbit coupling, as our own script fitted them to its levels and r²SCAN's", "program": "The DFT code and BoltzTraP2 26.3.1", "known_error": "In our only tests with gaps over 1 eV in r²SCAN, on three oxides and TiCoSb, whose gaps reach 2.2 eV, it fell short of all 14 measured coefficients, typically by a third."}, "notes": ["BoltzTraP2 interpolated the bands from 337 k-points that symmetry leaves distinct, and misses further points near the edges by about 1 meV.", "Each mass is that of one parabolic band with as many electrons and the same conductivity or Seebeck coefficient.", "The values without an axis are for grains of all orientations side by side. In so low a symmetry the axes are the conductivity's principal ones, which are found anew at each doping and temperature.", "While one sign of carrier conducts, the coefficient depends on how the relaxation time changes with energy, and not on its length. The second set of values has scattering in proportion to the density of states, which in doped crystals missed measurements by more, nearly always falling short, and sometimes had the wrong sign.", "Doping only moves the Fermi level in the static crystal's bands, which is crude at 10²¹ per cm³. Phonon drag and polarons are left out, and whether the crystal can be so doped or so heated isn't calculated.", "The remaining notes are on the crystal's structure and ground state.", "In a wide-gap oxide of Ti, V, Nb, Ta, Mo or W, the gap in r²SCAN is typically 0 to 15% below the measured edge of absorption, by our tests."], "caution": "Some of these results are doubtful; see the notes after them.", "structure": {"cell": {"a": 9.82, "b": 3.623, "c": 6.628, "beta": 118.74}, "sites": [["Hf", "2a", 0, 0, 0], ["Ti", "4i", 0.1775, 0, 0.6224], ["O", "4i", 0.0216, 0, 0.704], ["O", "4i", 0.2775, 0, 0.3984], ["O", "4i", 0.3585, 0, 0.9076]], "relaxed_in": "r²SCAN", "starting_structure": "a calculated one from the Alexandria database"}, "values": {"net_doping_per_cm3": [1e+18, 1e+19, 1e+20, 1e+21], "seebeck_coefficient_microvolt_per_K": {"300 K": [-573, -377, -194, -76], "600 K": [-687, -489, -296, -129], "900 K": [-750, -552, -356, -174]}, "seebeck_coefficient_with_scattering_by_density_of_states_microvolt_per_K": {"300 K": [-501, -304, -124, -25], "600 K": [-602, -404, -212, -60], "900 K": [-666, -468, -272, -97]}, "seebeck_coefficient_by_axis_microvolt_per_K": {"best conducting": {"300 K": [-578, -381, -200, -83], "600 K": [-697, -499, -306, -139], "900 K": [-758, -560, -363, -179]}, "second": {"300 K": [-570, -374, -190, -70], "600 K": [-674, -476, -282, -109], "900 K": [-727, -529, -332, -146]}, "third": {"300 K": [-550, -353, -168, -44], "600 K": [-674, -476, -286, -167], "900 K": [-816, -618, -427, -281]}}, "conductivity_over_relaxation_time_1e18_per_ohm_m_s": {"300 K": [0.02, 0.2, 2.0, 15], "600 K": [0.016, 0.16, 1.6, 13], "900 K": [0.013, 0.13, 1.3, 11]}, "conductivity_over_relaxation_time_by_axis_1e18_per_ohm_m_s": {"best conducting": {"300 K": [0.033, 0.33, 3.2, 27], "600 K": [0.028, 0.28, 2.7, 24], "900 K": [0.023, 0.23, 2.3, 20]}, "second": {"300 K": [0.025, 0.25, 2.4, 18], "600 K": [0.019, 0.19, 1.9, 14], "900 K": [0.014, 0.14, 1.4, 11]}, "third": {"300 K": [0.0035, 0.035, 0.31, 1.5], "600 K": [0.0023, 0.023, 0.22, 1.5], "900 K": [0.0021, 0.021, 0.2, 1.9]}}, "fermi_level_above_the_conduction_band_bottom_eV": {"300 K": [-0.11, -0.04, 0.03, 0.15], "600 K": [-0.28, -0.16, -0.04, 0.12], "900 K": [-0.48, -0.31, -0.12, 0.08]}, "conductivity_mass_in_electron_masses": {"300 K": [1.4, 1.4, 1.4, 1.8], "600 K": [1.7, 1.7, 1.8, 2.1], "900 K": [2.2, 2.2, 2.2, 2.5]}, "seebeck_mass_in_electron_masses": {"300 K": [1.9, 1.9, 2.0, 2.6], "600 K": [2.2, 2.2, 2.3, 2.5], "900 K": [2.4, 2.4, 2.5, 2.5]}, "highest_power_factor_over_relaxation_time_1e10_W_per_m_K2_s": {"300 K": 9.5, "600 K": 23, "900 K": 34}, "doping_at_that_power_factor_per_cm3": {"300 K": 7e+20, "600 K": 7e+20, "900 K": 1e+21}, "seebeck_coefficient_at_that_power_factor_microvolt_per_K": {"300 K": -94, "600 K": -151, "900 K": -174}, "with_a_coefficient_of_at_least_100_microvolt_per_K": {"highest_power_factor_over_relaxation_time_1e10_W_per_m_K2_s": {"300 K": 9.5}, "doping_at_that_power_factor_per_cm3": {"300 K": 6e+20}, "seebeck_coefficient_at_that_power_factor_microvolt_per_K": {"300 K": -100}}, "gap_of_these_bands_eV": 4.69}, "ground_state": {"method": "r²SCAN", "program": "dft", "energy_above_hull_meV_per_atom": 62, "magnetic_order": "none"}, "notes_on_the_results": {"notes": ["The bands are r²SCAN's, corrected by a fit to HSE06's own levels at 61 k-points. Near the edges the fit misses a point that is left out of it by about 4 meV, on average.", "The bands have a gap of 4.69 eV, against a gap of 3.45 eV in r²SCAN with spin–orbit coupling.", "Within 0.3 eV of their bottom, the conduction bands have minima at the zone-boundary point k = (1, 0, −0.5) (one valley). Here k is in the reciprocal axes of the conventional cell. Valleys with a barrier of under 15 meV between them count as one.", "The highest power factor is sought among the dopings of 10¹⁷ to 10²¹ per cm³ that give the coefficient the carriers' own sign, and leave the Fermi level within 0.5 eV of the gap. At 900 K it is still rising at one of those limits. At 300 K its coefficient is under 100 μV/K in size, so the carriers' own conduction of heat would leave a poor thermoelectric."]}, "run_times": {"this_property": ["r²SCAN+SOC single point with band energies, 5 runs (9 atoms, 108 k-points): from 8 s (bands at 4 k-points) to 20 s (bands at 146 k-points) on 16 vCPUs (AMD EPYC), summing to 72 s.", "Gaussian-process model of a hybrid's correction to the bands, 3 runs: 2 to 3 s each on 4 vCPUs (Intel Xeon), summing to 8 s.", "HSE06+SOC single point with band energies, 2 runs (9 atoms, 36 k-points, light settings): 33 s (bands at 20 k-points) and 41 s (bands at 28 k-points) on 16 vCPUs (AMD EPYC).", "BoltzTraP2, band interpolation and Boltzmann transport (9 atoms, 11 bands, 337 irreducible k-points): 14 s on 4 vCPUs (Intel Xeon).", "BoltzTraP2, band interpolation and search for valleys (9 atoms, 11 bands, 337 irreducible k-points): 4 s on 4 vCPUs (Intel Xeon).", "Together these used 41 vCPU-minutes."]}}